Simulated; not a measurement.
{"formula": "NaScGe2O6", "space_group": "C2/c", "property": "Seebeck coefficient against doping and temperature", "of": {"carriers": "holes"}, "method": {"name": "Boltzmann equation at a constant relaxation time, on r²SCAN's bands with spin–orbit coupling", "program": "The DFT code and BoltzTraP2 26.3.1", "known_error": "In our only tests with gaps over 1 eV in r²SCAN, on three oxides and TiCoSb, whose gaps reach 2.2 eV, it fell short of all 14 measured coefficients, typically by a third."}, "notes": ["BoltzTraP2 interpolated the bands from 150 k-points that symmetry leaves distinct, and misses further points near the edges by about 2 meV.", "Each mass is that of one parabolic band with as many holes and the same conductivity or Seebeck coefficient.", "The values without an axis are for grains of all orientations side by side. In so low a symmetry the axes are the conductivity's principal ones, which are found anew at each doping and temperature.", "While one sign of carrier conducts, the coefficient depends on how the relaxation time changes with energy, and not on its length. The second set of values has scattering in proportion to the density of states, which in doped crystals missed measurements by more, nearly always falling short, and sometimes had the wrong sign.", "Doping only moves the Fermi level in the static crystal's bands, which is crude at 10²¹ per cm³. Phonon drag and polarons are left out, and whether the crystal can be so doped or so heated isn't calculated.", "The remaining notes are on the crystal's structure and ground state.", "The gap in r²SCAN is typically 20 to 30% too narrow, by our tests."], "caution": "Some of these results are doubtful; see the notes after them.", "values": {"net_doping_per_cm3": [1e+18, 1e+19, 1e+20, 1e+21], "seebeck_coefficient_microvolt_per_K": {"300 K": [705, 507, 314, 145], "600 K": [804, 605, 408, 216], "900 K": [853, 655, 457, 261]}, "seebeck_coefficient_with_scattering_by_density_of_states_microvolt_per_K": {"300 K": [607, 409, 218, 65], "600 K": [724, 526, 329, 144], "900 K": [791, 593, 395, 203]}, "seebeck_coefficient_by_axis_microvolt_per_K": {"best conducting": {"300 K": [710, 512, 319, 149], "600 K": [809, 611, 413, 221], "900 K": [861, 662, 464, 269]}, "second": {"300 K": [708, 510, 317, 147], "600 K": [798, 599, 401, 207], "900 K": [840, 642, 444, 247]}, "third": {"300 K": [683, 485, 291, 129], "600 K": [802, 604, 407, 220], "900 K": [861, 663, 465, 272]}}, "conductivity_over_relaxation_time_1e18_per_ohm_m_s": {"300 K": [0.0062, 0.062, 0.61, 5.2], "600 K": [0.0039, 0.039, 0.39, 3.5], "900 K": [0.0028, 0.028, 0.27, 2.6]}, "conductivity_over_relaxation_time_by_axis_1e18_per_ohm_m_s": {"best conducting": {"300 K": [0.0084, 0.084, 0.82, 7.3], "600 K": [0.0055, 0.055, 0.54, 5.0], "900 K": [0.004, 0.04, 0.4, 3.8]}, "second": {"300 K": [0.0071, 0.071, 0.7, 6.2], "600 K": [0.0044, 0.044, 0.44, 4.0], "900 K": [0.003, 0.03, 0.3, 2.8]}, "third": {"300 K": [0.0031, 0.031, 0.3, 2.2], "600 K": [0.0018, 0.018, 0.17, 1.5], "900 K": [0.0013, 0.013, 0.13, 1.2]}}, "fermi_level_below_the_valence_band_top_eV": {"300 K": [-0.14, -0.08, -0.02, 0.06], "600 K": [-0.36, -0.24, -0.12, 0.0], "900 K": [-0.61, -0.43, -0.25, -0.07]}, "conductivity_mass_in_electron_masses": {"300 K": [4.5, 4.6, 4.6, 5.4], "600 K": [7.2, 7.2, 7.3, 8.1], "900 K": [10, 10, 10, 11]}, "seebeck_mass_in_electron_masses": {"300 K": [5.1, 5.2, 5.3, 5.8], "600 K": [5.5, 5.5, 5.5, 5.5], "900 K": [5.4, 5.4, 5.4, 5.4]}, "highest_power_factor_over_relaxation_time_1e10_W_per_m_K2_s": {"300 K": 11, "600 K": 16, "900 K": 18}, "doping_at_that_power_factor_per_cm3": {"300 K": 9e+20, "600 K": 1e+21, "900 K": 1e+21}, "seebeck_coefficient_at_that_power_factor_microvolt_per_K": {"300 K": 153, "600 K": 216, "900 K": 261}, "gap_of_these_bands_eV": 4.5}, "structure": {"cell": {"a": 10.213, "b": 9.132, "c": 5.583, "beta": 107.47}, "sites": [["Na", "4e", 0, 0.1977, 0.25], ["Sc", "4e", 0, 0.599, 0.25], ["Ge", "8f", 0.2107, 0.0917, 0.7586], ["O", "8f", 0.1104, 0.4185, 0.1379], ["O", "8f", 0.1397, 0.0088, 0.9773], ["O", "8f", 0.1408, 0.2635, 0.6882]], "relaxed_in": "r²SCAN", "starting_structure": "a measured one from the Crystallography Open Database"}, "ground_state": {"method": "r²SCAN", "program": "dft", "energy_above_hull_meV_per_atom": 0, "magnetic_order": "none"}, "notes_on_the_results": {"notes": ["The bands have a gap of 4.50 eV, against a gap of 4.50 eV without spin–orbit coupling.", "Within 0.3 eV of their top, the valence bands have maxima at the zone-boundary point k = (1, 0, 0) (one valley), at Γ (one valley, 0.04 eV lower), at a point near k = (0.05, 0.38, 0.03) (2 valleys, 0.22 eV lower) and at the zone-boundary point k = (0.5, 0.5, −0.5) (2 valleys, 0.24 eV lower). Here k is in the reciprocal axes of the conventional cell. Valleys with a barrier of under 15 meV between them count as one.", "The highest power factor is sought among the dopings of 10¹⁷ to 10²¹ per cm³ that give the coefficient the carriers' own sign, and leave the Fermi level within 0.5 eV of the gap. At 600 and 900 K it is still rising at one of those limits."]}, "run_times": {"this_property": ["r²SCAN+SOC single point with band energies, 3 runs (20 atoms, 36 k-points): from 43 s (bands at 51 k-points) to 59 s (bands at 95 k-points) on 16 vCPUs (Intel Xeon), summing to 2.5 min.", "BoltzTraP2, band interpolation and Boltzmann transport (20 atoms, 16 bands, 150 irreducible k-points): 4 s on 4 vCPUs (AMD EPYC).", "BoltzTraP2, band interpolation and search for valleys (20 atoms, 16 bands, 150 irreducible k-points): 2 s on 4 vCPUs (AMD EPYC).", "Together these used 40 vCPU-minutes."]}}